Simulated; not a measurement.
{"material": "LaSn₃ on Ge(111)", "family": "metallic compounds on silicon and germanium", "design": {"semiconductor": "Ge", "face": "(111)", "contact": "LaSn3"}, "name": "LaSn₃ on Ge(111)", "semiconductor": "Ge", "semiconductor_face": "(111)", "contact": "LaSn3", "contact_structure": "relaxed from COD 5910073", "contact_space_group": "Pm-3m", "spin": "none, so any magnetic order is left out", "terminating_element": null, "segregated_element": null, "method": "Periodic cells of alternating semiconductor and contact, each with two interfaces and its own orientation of the contact, which takes the strain. The learned potential PET-MAD chose each cell's endings and arrangement. Our DFT code then relaxed all but the semiconductor's middle in r²SCAN (PAW, 480 eV). A barrier joins r²SCAN's Fermi level to the bulk's HSE06 band edges through the electrostatic potential in that middle, with spin–orbit coupling in the valence edge. It and the interface energy are means of the cell's two interfaces. The interface energy is against the bulk semiconductor and the strained contact, whose strain energy is the learned potential's, at the chemical potentials given, which are in the middle of any range that is left free, and against the pure element for any added atoms. That with no reservoir has each cell at the potentials that favour it least, of those that the two crystals allow. A relaxation has settled once its forces are under 0.12 eV/Å and the next step promises under 0.03 eV, or once they are under 0.35 eV/Å and two steps have gained under 0.03 eV.", "check_against_measurements": {"summary": "This method failed its comparison with measurements on such contacts. Against published barriers of 12 compound contacts on Si and Ge, half of them sputtered nitrides and most with one reading, it was 0.30 eV off (root mean square). The difference between two contacts was 0.36 eV off, which is worse than the 0.26 eV of predicting none, and had the right sign in only 7 of 18 pairs that differ by 0.2 eV or more. Three of the nitrides, including the worst miss, had an amorphous layer at the interface, which the calculation lacks, but it fails without them too. SiGe and interface energies are unchecked. So these values are this method's, and aren't known to be a real contact's.", "properties": {}}, "known_limit": "In the comparison with measurements, six of the seven contacts on Ge whose electron barriers were calculated under 0.35 eV measure 0.49 to 0.60 eV. So a low calculated electron barrier on Ge, or a high one for holes, is probably not a real contact's.", "notes": ["every interface is clean and at 0 K; the search lets the outer 3 to 4 Å of each crystal mix, which for a reactive metal can take up most or all of the contact, as that may be only 11 Å thick", "the search is short and can miss the lowest arrangement, and the barriers have no image lowering or band bending", "the k-mesh is shifted to leave out the zone's centre, so states at a band's very edge aren't sampled; a negative barrier means that the Fermi level lies in the band, and its size is rough", "VASP supplied the band edges' small steps from the k-mesh to the true extrema, and the spin–orbit shift"], "electron_barrier_eV": 0.45, "hole_barrier_eV": 0.2, "hse06_band_gap_eV": 0.65, "interface_energy_J_per_m2": 0.2, "interface_energy_with_no_reservoir_J_per_m2": 0.64, "values_are": "means over the cells", "cells_without_a_result": 0, "barrier_standard_error_eV": 0.1, "barrier_standard_error_is": "from the 0.14 eV by which such a contact's cells usually scatter", "chemical_potentials_against_the_elements_eV": {"Ge": 0.0, "La": -1.31, "Sn": -0.44}, "cells": [{"contact_face": "(100)", "contact_strains_percent": [2.4, -1.4], "area_angstrom2": 69.7, "formula": "Ge82La12Sn27", "electron_barrier_eV": 0.47, "hole_barrier_eV": 0.18, "interface_energy_J_per_m2": 0.16, "k_mesh": [4, 4, 1], "largest_force_eV_per_angstrom": 0.079, "relaxation_settled": true, "thickest_mixed_layer_angstrom": 0.3, "contact_atoms": 39, "contact_atoms_over_3.6_angstrom_from_the_semiconductors": 24, "structure_from_the_learned_potential": {"lattice_angstrom": [[0.0, 6.951, 0.0], [-10.033, -3.476, 0.0], [-0.437, 2.467, 42.789]], "species": ["Sn", "Sn", "Sn", "Sn", "Sn", "Sn", "Ge", "Sn", "Sn", "La", "La", "La", "Ge", "Ge", "Ge", "Ge", "Ge", "Ge", "Ge", "Ge", "Ge", "Ge", "Ge", "Ge", "Ge", "Ge", "Ge", "Ge", "Ge", "Ge", "Ge", "Ge", "Ge", "Ge", "Ge", "Ge", "Ge", "Ge", "Ge", "Ge", "Ge", "Ge", "Ge", "Ge", "Ge", "Ge", "Ge", "Ge", "Ge", "Ge", "Ge", "Ge", "Ge", "Ge", "Ge", "Ge", "Ge", "Ge", "Ge", "Ge", "Ge", "Ge", "Ge", "Ge", "Ge", "Ge", "Ge", "Ge", "Ge", "Ge", "Ge", "Ge", "Ge", "Ge", "Ge", "Ge", "Ge", "Ge", "Ge", "Ge", "Ge", "Ge", "Ge", "Ge", "Ge", "Ge", "Ge", "Ge", "Ge", "Ge", "Ge", "Ge", "La", "La", "La", "Ge", "Sn", "Sn", "Sn", "Sn", "Sn", "Sn", "Sn", "La", "La", "La", "Sn", "Sn", "Sn", "Sn", "Sn", "Sn", "Sn", "Sn", "Sn", "La", "La", "La", "Sn", "Sn", "Sn"], "cartesian_positions_angstrom": [[-6.322, -1.306, -16.831], [-9.644, -1.312, -16.788], [-2.988, 5.632, -16.778], [-3.085, 2.23, -16.717], [-9.668, 2.245, -16.589], [-6.284, 2.332, -16.509], [-4.572, 3.749, -14.604], [-1.326, 0.351, -14.566], [-7.996, 0.933, -14.417], [-1.398, 3.744, -14.425], [-4.628, 0.182, -14.416], [-7.916, -2.478, -14.223], [-4.002, 2.4, -12.143], [-2.005, 5.852, -12.061], [-9.965, -1.169, -12.014], [-6.064, -1.15, -11.972], [-8.014, 2.234, -11.923], [-1.985, 3.481, -11.138], [-4.017, 0.042, -11.132], [-5.991, 3.477, -11.108], [0.005, 6.95, -11.092], [-8.024, -0.04, -10.956], [-2.001, 3.478, -8.656], [-4.009, 0.013, -8.653], [-6.018, 3.471, -8.641], [-10.02, 3.472, -8.63], [-8.025, -0.006, -8.536], [-4.013, 4.637, -7.809], [-1.996, 1.16, -7.802], [-0.008, 4.64, -7.78], [-6.007, 1.166, -7.781], [-8.018, -2.334, -7.773], [-8.027, -2.317, -5.325], [-4.013, 4.634, -5.325], [-6.02, 1.158, -5.325], [0.0, 4.634, -5.325], [-2.007, 1.158, -5.325], [-6.02, -1.158, -4.506], [-2.007, 5.793, -4.506], [-4.013, 2.317, -4.506], [-8.027, 2.317, -4.506], [0.0, 2.317, -4.506], [-6.02, -1.158, -2.048], [-2.007, 5.793, -2.048], [-4.013, 2.317, -2.048], [-8.027, 2.317, -2.048], [0.0, 2.317, -2.048], [-4.013, 0.0, -1.229], [0.0, 6.951, -1.229], [-2.007, 3.476, -1.229], [-6.02, 3.476, -1.229], [-8.027, 0.0, -1.229], [-4.013, 0.0, 1.229], [0.0, 6.951, 1.229], [-2.007, 3.476, 1.229], [-6.02, 3.476, 1.229], [-8.027, 0.0, 1.229], [-2.007, 1.158, 2.048], [-8.027, -2.317, 2.048], [0.0, 4.634, 2.048], [-4.013, 4.634, 2.048], [-6.02, 1.158, 2.048], [-2.007, 1.158, 4.506], [-8.027, -2.317, 4.506], [0.0, 4.634, 4.506], [-4.013, 4.634, 4.506], [-6.02, 1.158, 4.506], [0.0, 2.317, 5.325], [-6.02, -1.158, 5.325], [-8.027, 2.317, 5.325], [-2.007, 5.793, 5.325], [-4.013, 2.317, 5.325], [-0.014, 2.313, 7.778], [-2.027, 5.802, 7.778], [-4.024, 2.305, 7.783], [-8.037, 2.328, 7.799], [-5.998, -1.161, 7.798], [-2.023, 3.484, 8.571], [-8.029, -0.012, 8.585], [-0.03, 0.002, 8.619], [-6.014, 3.468, 8.639], [-4.007, 0.01, 8.674], [-2.032, 3.544, 11.008], [-8.018, -0.024, 11.038], [-10.052, -3.467, 11.076], [-6.01, 3.421, 11.105], [-4.063, 0.031, 11.158], [-10.024, 1.142, 11.928], [-8.023, -2.386, 11.979], [-2.011, 1.265, 11.983], [-4.013, 4.659, 12.031], [-6.097, 1.094, 12.117], [-1.83, 5.781, 14.12], [-8.503, -0.259, 14.326], [-5.067, 2.907, 14.408], [-1.868, 2.33, 14.365], [-8.432, 3.151, 14.473], [-0.224, 1.186, 16.382], [-3.426, 0.994, 16.48], [-6.742, -2.211, 16.589], [-3.576, 4.8, 16.702], [-6.701, 1.074, 16.684], [-0.138, 4.689, 16.743], [-1.748, -0.408, 19.002], [-8.496, -0.676, 18.959], [-5.09, 2.853, 18.992], [-1.793, 3.038, 18.967], [-8.423, 2.847, 18.897], [-5.113, -0.594, 19.084], [-0.109, 1.192, 21.37], [-6.851, 1.196, 21.349], [-3.401, 4.671, 21.33], [-3.434, 1.223, 21.4], [-0.076, 4.645, 21.331], [-6.781, -2.335, 21.305], [-1.74, -0.548, 23.738], [-8.435, -0.701, 23.722], [-5.129, 3.026, 23.732], [-1.755, 2.937, 23.673], [-8.443, 2.821, 23.683], [-5.1, -0.478, 23.598]]}, "structure_relaxed_in_r2scan": {"lattice_angstrom": [[0.0, 6.951, 0.0], [-10.033, -3.476, 0.0], [-0.419, 2.476, 42.929]], "species": ["Sn", "Sn", "Sn", "Sn", "Sn", "Sn", "Ge", "Sn", "Sn", "La", "La", "La", "Ge", "Ge", "Ge", "Ge", "Ge", "Ge", "Ge", "Ge", "Ge", "Ge", "Ge", "Ge", "Ge", "Ge", "Ge", "Ge", "Ge", "Ge", "Ge", "Ge", "Ge", "Ge", "Ge", "Ge", "Ge", "Ge", "Ge", "Ge", "Ge", "Ge", "Ge", "Ge", "Ge", "Ge", "Ge", "Ge", "Ge", "Ge", "Ge", "Ge", "Ge", "Ge", "Ge", "Ge", "Ge", "Ge", "Ge", "Ge", "Ge", "Ge", "Ge", "Ge", "Ge", "Ge", "Ge", "Ge", "Ge", "Ge", "Ge", "Ge", "Ge", "Ge", "Ge", "Ge", "Ge", "Ge", "Ge", "Ge", "Ge", "Ge", "Ge", "Ge", "Ge", "Ge", "Ge", "Ge", "Ge", "Ge", "Ge", "Ge", "La", "La", "La", "Ge", "Sn", "Sn", "Sn", "Sn", "Sn", "Sn", "Sn", "La", "La", "La", "Sn", "Sn", "Sn", "Sn", "Sn", "Sn", "Sn", "Sn", "Sn", "La", "La", "La", "Sn", "Sn", "Sn"], "cartesian_positions_angstrom": [[-6.349, -1.323, -16.826], [-9.646, -1.337, -16.768], [-2.954, 5.657, -16.76], [-3.143, 2.241, -16.663], [-9.688, 2.245, -16.53], [-6.313, 2.314, -16.481], [-4.602, 3.682, -14.497], [-1.326, 0.334, -14.52], [-7.985, 0.89, -14.387], [-1.409, 3.696, -14.367], [-4.626, 0.135, -14.365], [-7.92, -2.474, -14.153], [-4.024, 2.427, -12.112], [-2.016, 5.866, -12.037], [-9.954, -1.161, -11.981], [-6.086, -1.143, -11.94], [-8.028, 2.225, -11.89], [-1.979, 3.473, -11.12], [-4.038, 0.039, -11.119], [-6.011, 3.486, -11.078], [-0.008, 6.958, -11.071], [-8.026, -0.039, -10.919], [-2.003, 3.494, -8.633], [-4.014, 0.027, -8.633], [-6.029, 3.478, -8.613], [-10.021, 3.48, -8.609], [-8.026, 0.008, -8.506], [-4.018, 4.642, -7.813], [-1.998, 1.165, -7.806], [-0.006, 4.645, -7.774], [-6.01, 1.17, -7.773], [-8.023, -2.326, -7.769], [-8.027, -2.317, -5.325], [-4.013, 4.634, -5.325], [-6.02, 1.158, -5.325], [0.0, 4.634, -5.325], [-2.007, 1.158, -5.325], [-6.02, -1.158, -4.506], [-2.007, 5.793, -4.506], [-4.013, 2.317, -4.506], [-8.027, 2.317, -4.506], [0.0, 2.317, -4.506], [-6.02, -1.158, -2.048], [-2.007, 5.793, -2.048], [-4.013, 2.317, -2.048], [-8.027, 2.317, -2.048], [0.0, 2.317, -2.048], [-4.013, 0.0, -1.229], [0.0, 6.951, -1.229], [-2.007, 3.476, -1.229], [-6.02, 3.476, -1.229], [-8.027, 0.0, -1.229], [-4.013, 0.0, 1.229], [0.0, 6.951, 1.229], [-2.007, 3.476, 1.229], [-6.02, 3.476, 1.229], [-8.027, 0.0, 1.229], [-2.007, 1.158, 2.048], [-8.027, -2.317, 2.048], [0.0, 4.634, 2.048], [-4.013, 4.634, 2.048], [-6.02, 1.158, 2.048], [-2.007, 1.158, 4.506], [-8.027, -2.317, 4.506], [0.0, 4.634, 4.506], [-4.013, 4.634, 4.506], [-6.02, 1.158, 4.506], [0.0, 2.317, 5.325], [-6.02, -1.158, 5.325], [-8.027, 2.317, 5.325], [-2.007, 5.793, 5.325], [-4.013, 2.317, 5.325], [-0.017, 2.307, 7.774], [-2.026, 5.795, 7.768], [-4.022, 2.303, 7.774], [-8.035, 2.317, 7.796], [-6.002, -1.169, 7.796], [-2.022, 3.473, 8.551], [-8.03, -0.029, 8.567], [-0.026, -0.011, 8.589], [-6.014, 3.454, 8.614], [-4.004, 0.0, 8.633], [-2.046, 3.529, 10.988], [-8.023, -0.02, 11.019], [-10.058, -3.487, 11.045], [-6.019, 3.406, 11.079], [-4.071, 0.01, 11.105], [-10.039, 1.124, 11.907], [-8.034, -2.399, 11.939], [-2.027, 1.242, 11.934], [-4.025, 4.653, 11.988], [-6.079, 1.068, 12.093], [-1.866, 5.748, 14.023], [-8.434, -0.155, 14.254], [-5.069, 2.926, 14.327], [-1.896, 2.325, 14.301], [-8.432, 3.207, 14.42], [-0.212, 1.212, 16.314], [-3.404, 1.059, 16.504], [-6.774, -2.221, 16.596], [-3.561, 4.844, 16.668], [-6.674, 1.111, 16.688], [-0.155, 4.7, 16.694], [-1.734, -0.425, 19.023], [-8.48, -0.579, 18.99], [-5.066, 2.888, 19.055], [-1.774, 3.018, 19.031], [-8.42, 2.921, 18.891], [-5.1, -0.584, 19.073], [-0.093, 1.188, 21.446], [-6.819, 1.172, 21.437], [-3.374, 4.682, 21.405], [-3.432, 1.207, 21.481], [-0.086, 4.649, 21.419], [-6.807, -2.34, 21.373], [-1.745, -0.58, 23.861], [-8.436, -0.664, 23.831], [-5.109, 3.023, 23.844], [-1.755, 2.901, 23.775], [-8.425, 2.854, 23.778], [-5.109, -0.477, 23.713]]}}, {"contact_face": "(111)", "contact_strains_percent": [2.4, 2.4], "area_angstrom2": 41.8, "formula": "Ge49La7Sn16", "electron_barrier_eV": 0.42, "hole_barrier_eV": 0.23, "interface_energy_J_per_m2": 0.25, "k_mesh": [4, 4, 1], "largest_force_eV_per_angstrom": 0.119, "relaxation_settled": true, "thickest_mixed_layer_angstrom": 0.1, "contact_atoms": 23, "contact_atoms_over_3.6_angstrom_from_the_semiconductors": 13, "structure_from_the_learned_potential": {"lattice_angstrom": [[0.0, 6.951, 0.0], [-6.02, -3.476, 0.0], [-1.943, -4.316, 42.604]], "species": ["Sn", "Sn", "Sn", "La", "La", "Sn", "Sn", "La", "Ge", "Ge", "Ge", "Ge", "Ge", "Ge", "Ge", "Ge", "Ge", "Ge", "Ge", "Ge", "Ge", "Ge", "Ge", "Ge", "Ge", "Ge", "Ge", "Ge", "Ge", "Ge", "Ge", "Ge", "Ge", "Ge", "Ge", "Ge", "Ge", "Ge", "Ge", "Ge", "Ge", "Ge", "Ge", "Ge", "Ge", "Ge", "Ge", "Ge", "Ge", "Ge", "Ge", "Ge", "Ge", "Ge", "Ge", "Ge", "Ge", "Sn", "Sn", "La", "La", "Sn", "Sn", "Sn", "Sn", "Sn", "La", "Sn", "Sn", "Sn", "La", "Sn"], "cartesian_positions_angstrom": [[-4.105, 4.224, -17.494], [-0.914, 2.629, -17.309], [-1.048, 5.7, -17.246], [-3.84, 0.776, -17.452], [-0.116, 0.732, -14.833], [-3.062, -1.271, -14.7], [-3.066, 2.606, -14.657], [-6.028, 0.795, -14.022], [-2.027, -1.16, -12.019], [-3.969, 2.312, -12.008], [-6.013, -1.29, -11.948], [-6.01, 3.39, -11.068], [-4.031, -0.025, -11.103], [-1.969, 3.457, -11.091], [-4.004, 0.012, -8.632], [-6.013, 3.463, -8.601], [-1.999, 3.49, -8.625], [-2.0, 1.169, -7.795], [-4.007, 4.644, -7.794], [-6.011, 1.152, -7.781], [-2.007, 1.158, -5.325], [-4.013, -2.317, -5.325], [0.0, 4.634, -5.325], [0.0, 2.317, -4.506], [-2.007, 5.793, -4.506], [-4.013, 2.317, -4.506], [0.0, 2.317, -2.048], [-2.007, -1.158, -2.048], [-4.013, 2.317, -2.048], [-4.013, 0.0, -1.229], [0.0, 6.951, -1.229], [-2.007, 3.476, -1.229], [-4.013, 0.0, 1.229], [0.0, 0.0, 1.229], [-2.007, 3.476, 1.229], [-2.007, 1.158, 2.048], [-4.013, 4.634, 2.048], [0.0, 4.634, 2.048], [-2.007, 1.158, 4.506], [-4.013, -2.317, 4.506], [0.0, 4.634, 4.506], [0.0, 2.317, 5.325], [-2.007, 5.793, 5.325], [-4.013, 2.317, 5.325], [-4.022, 2.31, 7.788], [-6.014, -1.162, 7.79], [-2.017, -1.149, 7.791], [-2.009, 3.476, 8.572], [-6.024, 3.472, 8.617], [-4.022, 0.003, 8.675], [-2.023, 3.486, 11.008], [-0.021, 6.95, 11.075], [-4.053, 0.021, 11.186], [-4.02, 4.578, 11.963], [-1.967, 1.213, 11.97], [-0.116, 4.674, 12.028], [-0.927, 4.726, 14.488], [-3.624, 3.579, 14.508], [-1.037, 1.86, 14.526], [-3.946, 0.02, 14.466], [-5.977, 3.226, 16.955], [-3.038, 5.166, 17.197], [-2.913, 1.583, 17.242], [-5.858, -0.18, 17.238], [-4.991, -1.952, 19.803], [-1.874, -0.057, 19.82], [-1.888, 3.433, 19.846], [-4.939, 1.716, 19.843], [-0.964, 5.112, 22.589], [-3.897, 3.321, 22.493], [-3.986, -0.159, 22.478], [-1.013, 1.625, 22.556]]}, "structure_relaxed_in_r2scan": {"lattice_angstrom": [[0.0, 6.951, 0.0], [-6.02, -3.476, 0.0], [-1.898, -4.467, 42.819]], "species": ["Sn", "Sn", "Sn", "La", "La", "Sn", "Sn", "La", "Ge", "Ge", "Ge", "Ge", "Ge", "Ge", "Ge", "Ge", "Ge", "Ge", "Ge", "Ge", "Ge", "Ge", "Ge", "Ge", "Ge", "Ge", "Ge", "Ge", "Ge", "Ge", "Ge", "Ge", "Ge", "Ge", "Ge", "Ge", "Ge", "Ge", "Ge", "Ge", "Ge", "Ge", "Ge", "Ge", "Ge", "Ge", "Ge", "Ge", "Ge", "Ge", "Ge", "Ge", "Ge", "Ge", "Ge", "Ge", "Ge", "Sn", "Sn", "La", "La", "Sn", "Sn", "Sn", "Sn", "Sn", "La", "Sn", "Sn", "Sn", "La", "Sn"], "cartesian_positions_angstrom": [[-4.059, 4.358, -17.571], [-1.0, 2.677, -17.442], [-1.147, 5.708, -17.151], [-3.982, 0.929, -17.538], [-0.056, 0.873, -14.98], [-3.097, -1.072, -14.679], [-3.096, 2.552, -14.608], [-6.102, 0.897, -13.983], [-2.06, -1.176, -11.963], [-3.954, 2.284, -11.967], [-6.012, -1.291, -11.993], [-6.002, 3.388, -11.081], [-4.046, -0.055, -11.059], [-1.954, 3.418, -11.06], [-4.016, -0.007, -8.595], [-6.023, 3.446, -8.602], [-1.998, 3.474, -8.595], [-1.995, 1.145, -7.79], [-4.007, 4.618, -7.791], [-6.01, 1.14, -7.772], [-2.007, 1.158, -5.325], [-4.013, -2.317, -5.325], [0.0, 4.634, -5.325], [0.0, 2.317, -4.506], [-2.007, 5.793, -4.506], [-4.013, 2.317, -4.506], [0.0, 2.317, -2.048], [-2.007, -1.158, -2.048], [-4.013, 2.317, -2.048], [-4.013, 0.0, -1.229], [0.0, 6.951, -1.229], [-2.007, 3.476, -1.229], [-4.013, 0.0, 1.229], [0.0, 0.0, 1.229], [-2.007, 3.476, 1.229], [-2.007, 1.158, 2.048], [-4.013, 4.634, 2.048], [0.0, 4.634, 2.048], [-2.007, 1.158, 4.506], [-4.013, -2.317, 4.506], [0.0, 4.634, 4.506], [0.0, 2.317, 5.325], [-2.007, 5.793, 5.325], [-4.013, 2.317, 5.325], [-4.017, 2.317, 7.783], [-6.015, -1.157, 7.783], [-2.011, -1.145, 7.784], [-1.996, 3.478, 8.555], [-6.01, 3.473, 8.587], [-4.011, 0.002, 8.643], [-1.997, 3.502, 10.983], [-0.009, 6.943, 11.03], [-4.04, 0.03, 11.149], [-4.008, 4.562, 11.916], [-1.926, 1.227, 11.903], [-0.088, 4.682, 12.008], [-0.974, 4.783, 14.467], [-3.639, 3.492, 14.433], [-0.982, 1.877, 14.432], [-3.894, 0.046, 14.359], [-6.002, 3.377, 17.019], [-3.047, 5.151, 17.131], [-3.018, 1.485, 17.313], [-5.842, -0.09, 17.207], [-4.976, -1.942, 19.892], [-1.986, -0.11, 19.877], [-1.88, 3.431, 19.849], [-4.944, 1.647, 19.886], [-1.019, 4.963, 22.745], [-3.981, 3.387, 22.541], [-3.915, -0.063, 22.638], [-0.865, 1.603, 22.533]]}}], "notes_on_the_results": {"notes": ["the search could add or remove atoms at the chemical potentials given, as if from a reservoir, and the interface energy includes what that gained; had the two crystals been their only source, with pure elements left over, the same cells would give 0.64 J/m², or less if those elements reacted in turn"]}, "run_times": ["structure search with the learned potential PET-MAD, 2 runs (72 to 121 atoms): 391 to 485 s each on 16 vCPUs (AMD EPYC).", "r²SCAN relaxation in our DFT code, 2 runs (72 to 121 atoms): 69 to 186 s each on 16 vCPUs (AMD EPYC).", "r²SCAN single point in our DFT code (121 atoms): 991 s on 16 vCPUs (AMD EPYC).", "r²SCAN single point in our DFT code (72 atoms): 67 s on 16 vCPUs (AMD EPYC)."]}